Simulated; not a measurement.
{"formula": "Ca6Ag2NS", "space_group": "P2_1/c", "property": "band gap", "method": {"name": "HSE06, without phonons or spin–orbit coupling", "program": "dft", "known_error": "In our tests HSE06 left no gap in two magnets that are measured to have one of about 1 eV or more."}, "notes": ["The calculation keeps the crystal's symmetry, so it could miss a gap that needs orbitals or charges to order, or atoms to pair."], "caution": "Some of these results are doubtful; see the notes after them.", "values": {"band_gap_eV": 0.0}, "structure": {"cell": {"a": 7.054, "b": 7.234, "c": 12.263, "beta": 124.85}, "sites": [["Ca", "4e", 0.1582, 0.0145, 0.2332], ["Ca", "4e", 0.2261, 0.7227, 0.0387], ["Ca", "4e", 0.317, 0.1903, 0.0389], ["Ag", "4e", 0.2653, 0.0489, 0.7494], ["N", "2a", 0, 0, 0], ["S", "2d", 0.5, 0, 0.5]], "relaxed_in": "r²SCAN+rVV10", "starting_structure": "a calculated one from the Alexandria database"}, "ground_state": {"method": "r²SCAN+rVV10", "program": "dft", "energy_above_hull_meV_per_atom": 92, "band_gap_eV": 0.0, "magnetic_order": "ferromagnetic", "kind_of_order_is_decided_in_this_method": false}, "notes_on_the_results": {"notes": ["Neither spin has a gap at the Fermi level in HSE06.", "HSE06's run for the gap ends with other moments than the ground state's: the net moment per formula unit goes from 0.90 to 0.52 μB.", "The remaining notes are on the crystal's structure and ground state.", "The magnetic order is undecided, since a rougher run with opposed spins, which are slight within the atomic spheres, ended near or below parallel spins and wasn't followed up. DFT often gives a metal weak moments that the real one lacks, so this one's may not be real."]}, "run_times": {"this_property": ["HSE06 single point with band energies (20 atoms, 36 k-points, bands at 15 k-points, spin-polarised): 3.2 min on 32 vCPUs (Intel Xeon).", "PBEsol+U single point (20 atoms, 4 k-points, spin-polarised): 23 s on 4 vCPUs (Intel Xeon).", "HSE06 single point (20 atoms, 36 k-points, spin-polarised): 3.7 min on 32 vCPUs (Intel Xeon).", "Together these used 3.7 vCPU-hours."]}}